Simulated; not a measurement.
{"material": "CuAl₂ on Si(001)", "family": "metallic compounds on silicon and germanium", "design": {"semiconductor": "Si", "face": "(001)", "contact": "CuAl2"}, "name": "CuAl₂ on Si(001)", "semiconductor": "Si", "semiconductor_face": "(001)", "contact": "CuAl2", "contact_structure": "relaxed from COD 9012196", "contact_space_group": "I4/mcm", "spin": "none, so any magnetic order is left out", "terminating_element": null, "segregated_element": null, "method": "Periodic cells of alternating semiconductor and contact, each with two interfaces and its own orientation of the contact, which takes the strain. The learned potential PET-MAD chose each cell's endings and arrangement. Our DFT code then relaxed all but the semiconductor's middle in r²SCAN (PAW, 480 eV). A barrier joins r²SCAN's Fermi level to the bulk's HSE06 band edges through the electrostatic potential in that middle, with spin–orbit coupling in the valence edge. It and the interface energy are means of the cell's two interfaces. The interface energy is against the bulk semiconductor and the strained contact, whose strain energy is the learned potential's, at the chemical potentials given, which are in the middle of any range that is left free, and against the pure element for any added atoms. That with no reservoir has each cell at the potentials that favour it least, of those that the two crystals allow. A relaxation has settled once its forces are under 0.12 eV/Å and the next step promises under 0.03 eV, or once they are under 0.35 eV/Å and two steps have gained under 0.03 eV.", "check_against_measurements": {"summary": "This method failed its comparison with measurements on such contacts. Against published barriers of 12 compound contacts on Si and Ge, half of them sputtered nitrides and most with one reading, it was 0.30 eV off (root mean square). The difference between two contacts was 0.36 eV off, which is worse than the 0.26 eV of predicting none, and had the right sign in only 7 of 18 pairs that differ by 0.2 eV or more. Three of the nitrides, including the worst miss, had an amorphous layer at the interface, which the calculation lacks, but it fails without them too. SiGe and interface energies are unchecked. So these values are this method's, and aren't known to be a real contact's.", "properties": {}}, "notes": ["every interface is clean and at 0 K; the search lets the outer 3 to 4 Å of each crystal mix, which for a reactive metal can take up most or all of the contact, as that may be only 11 Å thick", "the search is short and can miss the lowest arrangement, and the barriers have no image lowering or band bending", "the k-mesh is shifted to leave out the zone's centre, so states at a band's very edge aren't sampled; a negative barrier means that the Fermi level lies in the band, and its size is rough", "VASP supplied the band edges' small steps from the k-mesh to the true extrema, and the spin–orbit shift"], "electron_barrier_eV": 0.61, "hole_barrier_eV": 0.51, "hse06_band_gap_eV": 1.12, "interface_energy_J_per_m2": 1.04, "interface_energy_with_no_reservoir_J_per_m2": 1.06, "values_are": "means over the cells", "cells_without_a_result": 0, "barrier_standard_error_eV": 0.08, "barrier_standard_error_is": "from the 0.14 eV by which such a contact's cells usually scatter", "chemical_potentials_against_the_elements_eV": {"Si": 0.0, "Cu": -0.24, "Al": -0.12}, "cells": [{"contact_face": "(101)", "contact_strains_percent": [2.6, 0.1], "area_angstrom2": 118.4, "formula": "Al70Cu35Si137", "electron_barrier_eV": 0.62, "hole_barrier_eV": 0.49, "interface_energy_J_per_m2": 1.0, "rough_electron_barriers_at_the_semiconductors_upper_and_lower_faces_from_the_field_in_its_middle_eV": [0.5, 0.75], "k_mesh": [4, 2, 1], "largest_force_eV_per_angstrom": 0.043, "relaxation_settled": true, "thickest_mixed_layer_angstrom": 0.0, "contact_atoms": 105, "contact_atoms_over_3.6_angstrom_from_the_semiconductors": 73, "structure_from_the_learned_potential": {"lattice_angstrom": [[-7.693, 0.0, 0.0], [-3.846, -15.386, 0.0], [3.429, 3.832, 36.988]], "species": ["Al", "Al", "Al", "Al", "Al", "Cu", "Cu", "Cu", "Cu", "Cu", "Al", "Al", "Al", "Al", "Al", "Al", "Al", "Al", "Al", "Al", "Cu", "Cu", "Cu", "Cu", "Al", "Cu", "Al", "Al", "Al", "Al", "Si", "Si", "Si", "Si", "Si", "Si", "Si", "Si", "Si", "Si", "Si", "Si", "Si", "Si", "Si", "Si", "Si", "Si", "Si", "Si", "Si", "Si", "Si", "Si", "Si", "Si", "Si", "Si", "Si", "Si", "Si", "Si", "Si", "Si", "Si", "Si", "Si", "Si", "Si", "Si", "Si", "Si", "Si", "Si", "Si", "Si", "Si", "Si", "Si", "Si", "Si", "Si", "Si", "Si", "Si", "Si", "Si", "Si", "Si", "Si", "Si", "Si", "Si", "Si", "Si", "Si", "Si", "Si", "Si", "Si", "Si", "Si", "Si", "Si", "Si", "Si", "Si", "Si", "Si", "Si", "Si", "Si", "Si", "Si", "Si", "Si", "Si", "Si", "Si", "Si", "Si", "Si", "Si", "Si", "Si", "Si", "Si", "Si", "Si", "Si", "Si", "Si", "Si", "Si", "Si", "Si", "Si", "Si", "Si", "Si", "Si", "Si", "Si", "Si", "Si", "Si", "Si", "Si", "Si", "Si", "Si", "Si", "Si", "Si", "Si", "Si", "Si", "Si", "Si", "Si", "Si", "Si", "Si", "Si", "Si", "Si", "Si", "Cu", "Al", "Al", "Al", "Al", "Cu", "Al", "Cu", "Cu", "Cu", "Al", "Al", "Al", "Al", "Al", "Al", "Al", "Al", "Al", "Al", "Cu", "Cu", "Cu", "Cu", "Cu", "Al", "Al", "Al", "Al", "Al", "Al", "Al", "Al", "Al", "Al", "Cu", "Cu", "Cu", "Cu", "Cu", "Al", "Al", "Al", "Al", "Al", "Al", "Al", "Al", "Al", "Al", "Cu", "Cu", "Cu", "Cu", "Cu", "Al", "Al", "Al", "Al", "Al", "Al", "Al", "Al", "Al", "Al", "Cu", "Cu", "Cu", "Cu", "Cu", "Al", "Al", "Al", "Al", "Al"], "cartesian_positions_angstrom": [[-3.867, -0.158, -14.518], [-7.653, -3.313, -14.452], [-7.73, -9.359, -14.446], [-3.858, -12.468, -14.474], [-3.881, -6.343, -14.247], [-1.511, -1.095, -14.122], [-5.336, -10.377, -14.096], [-9.198, -13.446, -14.103], [-5.278, -4.232, -13.91], [-9.216, -7.277, -13.886], [-2.937, -9.376, -13.822], [-2.917, -3.143, -13.768], [-6.818, -6.234, -13.704], [-6.78, -12.398, -13.806], [-6.825, -0.074, -13.759], [-5.34, -8.294, -12.715], [-5.374, -2.031, -12.647], [-9.142, -11.361, -12.694], [-5.3, -14.391, -12.642], [-1.501, -5.146, -12.518], [-6.923, -10.259, -12.284], [-3.081, -0.988, -12.252], [-10.775, -13.33, -12.219], [-6.921, -4.228, -12.084], [-8.174, -2.029, -12.142], [-3.068, -7.583, -11.979], [-8.019, -14.157, -12.041], [-4.139, -11.041, -11.958], [-7.99, -8.008, -11.76], [-4.138, -4.312, -11.616], [-7.633, -5.872, -10.401], [-3.86, -2.08, -10.332], [-3.823, -9.189, -10.276], [-3.868, -14.114, -10.15], [-3.741, -6.266, -10.156], [-7.671, -10.334, -10.105], [-7.76, -12.824, -10.005], [-7.74, -1.172, -9.947], [-5.748, -5.856, -8.939], [-9.618, -9.636, -8.902], [-5.742, -1.85, -8.9], [-1.808, -5.783, -8.895], [-5.739, -9.597, -8.87], [-5.776, -13.445, -8.863], [-1.998, -1.869, -8.834], [-9.68, -13.454, -8.786], [-5.754, -3.856, -7.599], [-1.898, -3.844, -7.526], [-9.539, -7.705, -7.516], [-5.685, -11.525, -7.493], [-9.707, -11.518, -7.463], [-5.806, -7.704, -7.474], [-5.864, -15.351, -7.458], [-5.73, 0.004, -7.44], [-3.865, 0.008, -6.057], [-7.689, -11.534, -6.169], [-7.687, -7.699, -6.091], [-0.025, -0.001, -6.142], [-3.856, -11.532, -6.06], [-3.822, -7.698, -6.162], [-3.844, -3.85, -6.167], [-7.662, -3.851, -6.16], [-7.693, -13.462, -4.76], [-7.693, -9.616, -4.76], [-7.693, -5.77, -4.76], [-3.846, -13.462, -4.76], [-3.846, -9.616, -4.76], [-3.846, -5.77, -4.76], [-3.846, -1.923, -4.76], [-7.693, -1.923, -4.76], [-1.923, -1.923, -3.4], [-5.77, -13.462, -3.4], [-5.77, -9.616, -3.4], [-5.77, -1.923, -3.4], [-9.616, -13.462, -3.4], [-9.616, -9.616, -3.4], [-1.923, -5.77, -3.4], [-5.77, -5.77, -3.4], [-1.923, 0.0, -2.04], [-5.77, -11.539, -2.04], [-5.77, -7.693, -2.04], [-5.77, 0.0, -2.04], [-9.616, -11.539, -2.04], [-9.616, -7.693, -2.04], [-1.923, -3.846, -2.04], [-5.77, -3.846, -2.04], [-7.693, -3.846, -0.68], [0.0, 0.0, -0.68], [-3.846, -11.539, -0.68], [-3.846, -3.846, -0.68], [-3.846, 0.0, -0.68], [-7.693, -11.539, -0.68], [-7.693, -7.693, -0.68], [-3.846, -7.693, -0.68], [-7.693, -1.923, 0.68], [-3.846, -13.462, 0.68], [-3.846, -9.616, 0.68], [-3.846, -1.923, 0.68], [-7.693, -13.462, 0.68], [-7.693, -9.616, 0.68], [-7.693, -5.77, 0.68], [-3.846, -5.77, 0.68], [-5.77, -5.77, 2.04], [-5.77, -1.923, 2.04], [-9.616, -13.462, 2.04], [-1.923, -5.77, 2.04], [-1.923, -1.923, 2.04], [-5.77, -13.462, 2.04], [-5.77, -9.616, 2.04], [-9.616, -9.616, 2.04], [-5.77, -3.846, 3.4], [-5.77, 0.0, 3.4], [-9.616, -11.539, 3.4], [-1.923, -3.846, 3.4], [-1.923, 0.0, 3.4], [-5.77, -11.539, 3.4], [-5.77, -7.693, 3.4], [-9.616, -7.693, 3.4], [-3.846, -7.693, 4.76], [-3.846, -3.846, 4.76], [-3.846, 0.0, 4.76], [-7.693, -7.693, 4.76], [-7.693, -3.846, 4.76], [0.0, 0.0, 4.76], [-3.846, -11.539, 4.76], [-7.693, -11.539, 4.76], [-3.859, -5.766, 6.132], [-3.838, -1.928, 6.13], [-7.709, -13.464, 6.122], [-7.703, -5.768, 6.135], [-7.702, -1.927, 6.135], [-3.805, -13.464, 6.106], [-3.869, -9.616, 6.113], [-7.684, -9.614, 6.114], [-5.742, -13.476, 7.399], [-9.625, -9.6, 7.43], [-5.766, -1.982, 7.482], [-1.94, -5.819, 7.5], [-5.777, -9.631, 7.504], [-5.782, -5.705, 7.508], [-1.927, -1.891, 7.522], [-9.615, -13.47, 7.538], [-1.945, -3.876, 8.808], [-5.804, -7.646, 8.799], [-5.762, -0.096, 8.833], [-5.754, -11.63, 8.805], [-9.608, -11.452, 8.833], [-5.752, -15.287, 8.866], [-1.969, -7.767, 8.887], [-5.785, -3.821, 8.989], [-7.699, -7.741, 10.191], [-7.664, -11.581, 10.17], [-7.704, -15.33, 10.208], [-3.843, -11.544, 10.195], [-3.932, -7.71, 10.219], [-7.654, -0.032, 10.231], [-7.81, -3.847, 10.272], [-3.768, -3.811, 10.286], [-10.864, -13.447, 11.406], [-3.163, -1.808, 11.466], [-7.089, -9.662, 11.42], [-4.528, -9.66, 11.508], [-8.338, -13.417, 11.524], [-7.887, -5.86, 11.6], [-0.724, -1.882, 11.617], [-3.703, -5.798, 11.63], [-5.834, -5.657, 12.745], [-1.919, -6.209, 13.246], [-8.359, -3.953, 13.387], [-4.08, -7.705, 13.356], [-8.436, -10.434, 13.367], [-4.532, -13.721, 13.433], [-9.605, -12.7, 13.47], [-4.4, -1.567, 13.559], [-5.779, -9.569, 13.501], [-1.92, -0.514, 13.558], [-5.775, -3.56, 13.774], [-7.276, -13.766, 13.868], [-7.253, -1.436, 13.941], [-3.458, -10.614, 13.906], [-7.342, -7.477, 13.988], [-3.438, -4.343, 14.164], [-5.858, -11.726, 15.03], [-9.668, -14.796, 15.09], [-9.672, -8.58, 15.05], [-1.942, -2.368, 15.304], [-5.841, -5.54, 15.317], [-3.386, -6.537, 15.434], [-3.444, -12.72, 15.411], [-3.474, -0.381, 15.481], [-7.293, -9.605, 15.408], [-7.322, -3.438, 15.594], [-8.785, -5.536, 15.769], [-8.77, -11.772, 15.779], [-4.944, -8.637, 15.808], [-4.947, -14.862, 15.865], [-4.957, -2.566, 16.031], [-3.435, -4.541, 17.061], [-7.351, -1.384, 17.075], [-7.328, -13.716, 16.966], [-3.478, -10.646, 16.916], [-7.329, -7.544, 16.951], [-4.955, -6.572, 17.352], [-1.148, -3.467, 17.425], [-5.016, -0.386, 17.351], [-4.993, -12.704, 17.28], [-8.818, -9.643, 17.276], [-2.604, -7.567, 17.621], [-6.484, -4.435, 17.8], [-2.667, -1.363, 17.785], [-10.343, -13.711, 17.668], [-6.479, -10.646, 17.624], [-5.032, -2.443, 18.925], [-5.005, -14.77, 18.86], [-8.858, -11.719, 18.794], [-5.026, -8.655, 18.789], [-8.901, -5.575, 18.827], [-6.533, -6.559, 19.17], [-2.702, -3.468, 19.25], [-6.528, -0.394, 19.254], [-6.517, -12.713, 19.17], [-2.67, -9.634, 19.132], [-4.208, -5.54, 19.608], [-8.047, -2.468, 19.644], [-8.012, -14.788, 19.552], [-4.176, -11.695, 19.49], [-8.018, -8.649, 19.521], [-6.562, -4.448, 20.74], [-2.727, -1.373, 20.774], [-10.422, -13.682, 20.664], [-6.558, -10.647, 20.671], [-2.712, -7.551, 20.651], [-8.077, -6.557, 21.007], [-4.243, -3.45, 21.125], [-0.385, -0.409, 21.122], [-8.058, -12.723, 21.034], [-4.22, -9.621, 20.999], [-5.718, -7.566, 21.347], [-1.856, -4.473, 21.388], [-5.768, -1.439, 21.485], [-5.737, -13.751, 21.399], [-9.564, -10.631, 21.33]]}, "structure_relaxed_in_r2scan": {"lattice_angstrom": [[-7.693, 0.0, 0.0], [-3.846, -15.386, 0.0], [3.535, 3.852, 36.978]], "species": ["Al", "Al", "Al", "Al", "Al", "Cu", "Cu", "Cu", "Cu", "Cu", "Al", "Al", "Al", "Al", "Al", "Al", "Al", "Al", "Al", "Al", "Cu", "Cu", "Cu", "Cu", "Al", "Cu", "Al", "Al", "Al", "Al", "Si", "Si", "Si", "Si", "Si", "Si", "Si", "Si", "Si", "Si", "Si", "Si", "Si", "Si", "Si", "Si", "Si", "Si", "Si", "Si", "Si", "Si", "Si", "Si", "Si", "Si", "Si", "Si", "Si", "Si", "Si", "Si", "Si", "Si", "Si", "Si", "Si", "Si", "Si", "Si", "Si", "Si", "Si", "Si", "Si", "Si", "Si", "Si", "Si", "Si", "Si", "Si", "Si", "Si", "Si", "Si", "Si", "Si", "Si", "Si", "Si", "Si", "Si", "Si", "Si", "Si", "Si", "Si", "Si", "Si", "Si", "Si", "Si", "Si", "Si", "Si", "Si", "Si", "Si", "Si", "Si", "Si", "Si", "Si", "Si", "Si", "Si", "Si", "Si", "Si", "Si", "Si", "Si", "Si", "Si", "Si", "Si", "Si", "Si", "Si", "Si", "Si", "Si", "Si", "Si", "Si", "Si", "Si", "Si", "Si", "Si", "Si", "Si", "Si", "Si", "Si", "Si", "Si", "Si", "Si", "Si", "Si", "Si", "Si", "Si", "Si", "Si", "Si", "Si", "Si", "Si", "Si", "Si", "Si", "Si", "Si", "Si", "Cu", "Al", "Al", "Al", "Al", "Cu", "Al", "Cu", "Cu", "Cu", "Al", "Al", "Al", "Al", "Al", "Al", "Al", "Al", "Al", "Al", "Cu", "Cu", "Cu", "Cu", "Cu", "Al", "Al", "Al", "Al", "Al", "Al", "Al", "Al", "Al", "Al", "Cu", "Cu", "Cu", "Cu", "Cu", "Al", "Al", "Al", "Al", "Al", "Al", "Al", "Al", "Al", "Al", "Cu", "Cu", "Cu", "Cu", "Cu", "Al", "Al", "Al", "Al", "Al", "Al", "Al", "Al", "Al", "Al", "Cu", "Cu", "Cu", "Cu", "Cu", "Al", "Al", "Al", "Al", "Al"], "cartesian_positions_angstrom": [[-3.896, -0.169, -14.497], [-7.676, -3.331, -14.414], [-7.739, -9.378, -14.449], [-3.891, -12.501, -14.482], [-3.883, -6.371, -14.31], [-1.537, -1.136, -14.108], [-5.362, -10.405, -14.094], [-9.226, -13.471, -14.097], [-5.296, -4.258, -13.922], [-9.223, -7.306, -13.892], [-2.953, -9.379, -13.832], [-2.925, -3.184, -13.784], [-6.818, -6.258, -13.754], [-6.794, -12.416, -13.82], [-6.83, -0.098, -13.784], [-5.351, -8.323, -12.768], [-5.378, -2.059, -12.698], [-9.174, -11.377, -12.742], [-5.327, -14.417, -12.693], [-1.516, -5.183, -12.556], [-6.949, -10.274, -12.276], [-3.121, -1.001, -12.256], [-10.818, -13.332, -12.23], [-6.938, -4.256, -12.099], [-8.148, -2.014, -12.128], [-3.109, -7.558, -11.997], [-8.014, -14.127, -12.033], [-4.142, -11.004, -11.972], [-7.967, -7.982, -11.783], [-4.151, -4.31, -11.624], [-7.608, -5.901, -10.384], [-3.858, -2.093, -10.321], [-3.817, -9.192, -10.25], [-3.849, -14.108, -10.137], [-3.728, -6.266, -10.139], [-7.677, -10.343, -10.085], [-7.732, -12.824, -9.978], [-7.724, -1.162, -9.93], [-5.737, -5.849, -8.915], [-9.613, -9.63, -8.881], [-5.731, -1.856, -8.881], [-1.788, -5.787, -8.888], [-5.737, -9.589, -8.867], [-5.752, -13.449, -8.844], [-1.989, -1.876, -8.833], [-9.665, -13.452, -8.78], [-5.753, -3.854, -7.581], [-1.894, -3.846, -7.523], [-9.535, -7.702, -7.502], [-5.679, -11.522, -7.493], [-9.701, -11.52, -7.456], [-5.805, -7.704, -7.463], [-5.86, -15.356, -7.455], [-5.723, 0.005, -7.437], [-3.86, 0.011, -6.053], [-7.684, -11.534, -6.174], [-7.683, -7.696, -6.082], [-0.021, -0.001, -6.146], [-3.853, -11.529, -6.056], [-3.82, -7.698, -6.159], [-3.84, -3.849, -6.166], [-7.663, -3.851, -6.155], [-7.693, -13.462, -4.76], [-7.693, -9.616, -4.76], [-7.693, -5.77, -4.76], [-3.846, -13.462, -4.76], [-3.846, -9.616, -4.76], [-3.846, -5.77, -4.76], [-3.846, -1.923, -4.76], [-7.693, -1.923, -4.76], [-1.923, -1.923, -3.4], [-5.77, -13.462, -3.4], [-5.77, -9.616, -3.4], [-5.77, -1.923, -3.4], [-9.616, -13.462, -3.4], [-9.616, -9.616, -3.4], [-1.923, -5.77, -3.4], [-5.77, -5.77, -3.4], [-1.923, 0.0, -2.04], [-5.77, -11.539, -2.04], [-5.77, -7.693, -2.04], [-5.77, 0.0, -2.04], [-9.616, -11.539, -2.04], [-9.616, -7.693, -2.04], [-1.923, -3.846, -2.04], [-5.77, -3.846, -2.04], [-7.693, -3.846, -0.68], [0.0, 0.0, -0.68], [-3.846, -11.539, -0.68], [-3.846, -3.846, -0.68], [-3.846, 0.0, -0.68], [-7.693, -11.539, -0.68], [-7.693, -7.693, -0.68], [-3.846, -7.693, -0.68], [-7.693, -1.923, 0.68], [-3.846, -13.462, 0.68], [-3.846, -9.616, 0.68], [-3.846, -1.923, 0.68], [-7.693, -13.462, 0.68], [-7.693, -9.616, 0.68], [-7.693, -5.77, 0.68], [-3.846, -5.77, 0.68], [-5.77, -5.77, 2.04], [-5.77, -1.923, 2.04], [-9.616, -13.462, 2.04], [-1.923, -5.77, 2.04], [-1.923, -1.923, 2.04], [-5.77, -13.462, 2.04], [-5.77, -9.616, 2.04], [-9.616, -9.616, 2.04], [-5.77, -3.846, 3.4], [-5.77, 0.0, 3.4], [-9.616, -11.539, 3.4], [-1.923, -3.846, 3.4], [-1.923, 0.0, 3.4], [-5.77, -11.539, 3.4], [-5.77, -7.693, 3.4], [-9.616, -7.693, 3.4], [-3.846, -7.693, 4.76], [-3.846, -3.846, 4.76], [-3.846, 0.0, 4.76], [-7.693, -7.693, 4.76], [-7.693, -3.846, 4.76], [0.0, 0.0, 4.76], [-3.846, -11.539, 4.76], [-7.693, -11.539, 4.76], [-3.861, -5.769, 6.128], [-3.837, -1.927, 6.125], [-7.717, -13.464, 6.126], [-7.705, -5.768, 6.133], [-7.709, -1.926, 6.133], [-3.803, -13.464, 6.106], [-3.875, -9.618, 6.117], [-7.682, -9.615, 6.117], [-5.744, -13.476, 7.396], [-9.627, -9.606, 7.433], [-5.768, -1.979, 7.467], [-1.944, -5.824, 7.496], [-5.782, -9.632, 7.518], [-5.783, -5.708, 7.502], [-1.933, -1.892, 7.523], [-9.621, -13.468, 7.55], [-1.951, -3.881, 8.794], [-5.814, -7.643, 8.802], [-5.766, -0.099, 8.823], [-5.759, -11.636, 8.812], [-9.615, -11.456, 8.844], [-5.757, -15.289, 8.861], [-1.974, -7.766, 8.886], [-5.791, -3.816, 8.962], [-7.704, -7.736, 10.199], [-7.673, -11.594, 10.185], [-7.713, -15.343, 10.199], [-3.852, -11.546, 10.208], [-3.947, -7.703, 10.223], [-7.656, -0.038, 10.223], [-7.813, -3.855, 10.242], [-3.779, -3.82, 10.261], [-10.863, -13.453, 11.415], [-3.157, -1.833, 11.448], [-7.089, -9.663, 11.421], [-4.557, -9.649, 11.512], [-8.35, -13.438, 11.532], [-7.886, -5.847, 11.603], [-0.715, -1.891, 11.583], [-3.71, -5.795, 11.636], [-5.843, -5.64, 12.759], [-1.931, -6.159, 13.256], [-8.363, -3.947, 13.429], [-4.076, -7.698, 13.392], [-8.449, -10.417, 13.389], [-4.514, -13.731, 13.463], [-9.629, -12.68, 13.477], [-4.395, -1.551, 13.55], [-5.806, -9.559, 13.514], [-1.936, -0.508, 13.554], [-5.787, -3.53, 13.758], [-7.294, -13.752, 13.887], [-7.277, -1.43, 13.929], [-3.47, -10.584, 13.953], [-7.344, -7.454, 14.015], [-3.435, -4.316, 14.195], [-5.881, -11.718, 15.03], [-9.698, -14.787, 15.092], [-9.686, -8.565, 15.083], [-1.935, -2.353, 15.325], [-5.817, -5.498, 15.32], [-3.398, -6.516, 15.462], [-3.465, -12.722, 15.438], [-3.489, -0.384, 15.487], [-7.318, -9.59, 15.433], [-7.322, -3.427, 15.614], [-8.802, -5.528, 15.801], [-8.787, -11.775, 15.785], [-4.959, -8.647, 15.825], [-4.976, -14.847, 15.889], [-4.973, -2.554, 16.001], [-3.453, -4.516, 17.066], [-7.37, -1.358, 17.071], [-7.332, -13.711, 16.956], [-3.486, -10.659, 16.933], [-7.354, -7.539, 16.976], [-4.968, -6.575, 17.353], [-1.142, -3.466, 17.431], [-5.015, -0.388, 17.349], [-5.014, -12.686, 17.288], [-8.841, -9.641, 17.292], [-2.618, -7.552, 17.629], [-6.483, -4.436, 17.793], [-2.649, -1.343, 17.788], [-10.341, -13.696, 17.664], [-6.502, -10.641, 17.626], [-5.015, -2.464, 18.905], [-4.999, -14.781, 18.851], [-8.862, -11.716, 18.812], [-5.028, -8.665, 18.797], [-8.884, -5.588, 18.834], [-6.504, -6.568, 19.176], [-2.669, -3.479, 19.242], [-6.501, -0.398, 19.236], [-6.507, -12.712, 19.168], [-2.665, -9.631, 19.143], [-4.166, -5.553, 19.584], [-8.019, -2.475, 19.638], [-8.004, -14.79, 19.552], [-4.179, -11.695, 19.49], [-8.016, -8.645, 19.511], [-6.524, -4.448, 20.746], [-2.689, -1.362, 20.751], [-10.392, -13.67, 20.651], [-6.533, -10.631, 20.672], [-2.677, -7.545, 20.667], [-8.026, -6.564, 21.0], [-4.196, -3.447, 21.097], [-0.333, -0.39, 21.09], [-8.022, -12.726, 21.018], [-4.18, -9.624, 20.996], [-5.665, -7.558, 21.336], [-1.804, -4.47, 21.364], [-5.69, -1.41, 21.464], [-5.676, -13.74, 21.372], [-9.518, -10.643, 21.327]]}}, {"contact_face": "(001)", "contact_strains_percent": [1.4, 1.3], "area_angstrom2": 74.0, "formula": "Al48Cu23Si78", "electron_barrier_eV": 0.6, "hole_barrier_eV": 0.52, "interface_energy_J_per_m2": 1.06, "k_mesh": [4, 4, 1], "largest_force_eV_per_angstrom": 0.047, "relaxation_settled": true, "thickest_mixed_layer_angstrom": 0.0, "contact_atoms": 71, "contact_atoms_over_3.6_angstrom_from_the_semiconductors": 48, "structure_from_the_learned_potential": {"lattice_angstrom": [[3.846, 7.693, 0.0], [-7.693, 3.846, 0.0], [1.822, 1.493, 35.746]], "species": ["Al", "Al", "Al", "Al", "Al", "Al", "Al", "Al", "Cu", "Cu", "Cu", "Cu", "Al", "Al", "Al", "Al", "Al", "Al", "Al", "Al", "Si", "Si", "Si", "Si", "Si", "Si", "Si", "Si", "Si", "Si", "Si", "Si", "Si", "Si", "Si", "Si", "Si", "Si", "Si", "Si", "Si", "Si", "Si", "Si", "Si", "Si", "Si", "Si", "Si", "Si", "Si", "Si", "Si", "Si", "Si", "Si", "Si", "Si", "Si", "Si", "Si", "Si", "Si", "Si", "Si", "Si", "Si", "Si", "Si", "Si", "Si", "Si", "Si", "Si", "Si", "Si", "Si", "Si", "Si", "Si", "Si", "Si", "Si", "Si", "Si", "Si", "Si", "Si", "Si", "Si", "Si", "Si", "Si", "Si", "Si", "Si", "Cu", "Si", "Si", "Cu", "Cu", "Al", "Al", "Al", "Al", "Al", "Al", "Al", "Al", "Cu", "Cu", "Cu", "Cu", "Al", "Al", "Al", "Al", "Al", "Al", "Al", "Al", "Cu", "Cu", "Cu", "Cu", "Al", "Al", "Al", "Al", "Al", "Al", "Al", "Al", "Cu", "Cu", "Cu", "Cu", "Al", "Al", "Al", "Al", "Al", "Al", "Al", "Al", "Cu", "Cu", "Cu", "Cu"], "cartesian_positions_angstrom": [[-4.064, 5.392, -14.502], [-3.603, 9.992, -14.504], [-4.156, 2.208, -14.394], [0.34, 1.64, -14.393], [-1.624, 4.156, -14.288], [1.649, 7.386, -14.286], [1.549, 4.064, -14.326], [-1.522, 7.479, -14.317], [-3.833, 7.696, -13.302], [-5.757, 3.848, -13.209], [-1.911, 1.922, -13.101], [0.006, 5.77, -12.896], [-2.47, 5.916, -12.223], [2.482, 5.623, -12.229], [-5.432, 6.06, -12.164], [-2.256, 9.346, -12.151], [-3.598, 3.53, -12.029], [-0.223, 0.311, -12.027], [0.255, 8.034, -11.936], [-0.245, 3.513, -11.93], [0.002, 5.774, -10.469], [0.021, 1.848, -10.14], [-3.861, 1.997, -10.141], [-3.859, 6.484, -10.103], [-3.832, 8.914, -10.102], [1.867, 5.716, -8.943], [-1.865, 5.832, -8.943], [-5.754, 5.799, -8.803], [-1.921, 1.927, -8.822], [-1.934, 9.592, -8.803], [-1.93, 3.892, -7.533], [1.933, 7.655, -7.532], [-5.769, 3.85, -7.482], [1.876, 3.868, -7.454], [-1.872, 7.678, -7.452], [0.044, 7.683, -6.11], [-3.836, 3.851, -6.134], [-3.845, 7.694, -6.132], [-7.702, 3.842, -6.134], [-0.04, 3.858, -6.111], [0.0, 9.616, -4.76], [-3.846, 5.77, -4.76], [-3.846, 9.616, -4.76], [0.0, 1.923, -4.76], [0.0, 5.77, -4.76], [1.923, 5.77, -3.4], [-1.923, 1.923, -3.4], [-1.923, 5.77, -3.4], [-1.923, 9.616, -3.4], [-5.77, 5.77, -3.4], [1.923, 7.693, -2.04], [-1.923, 3.846, -2.04], [-1.923, 7.693, -2.04], [-5.77, 3.846, -2.04], [-5.77, 7.693, -2.04], [-3.846, 7.693, -0.68], [-7.693, 3.846, -0.68], [0.0, 3.846, -0.68], [0.0, 7.693, -0.68], [-3.846, 3.846, -0.68], [-3.846, 9.616, 0.68], [0.0, 1.923, 0.68], [0.0, 5.77, 0.68], [0.0, 9.616, 0.68], [-3.846, 5.77, 0.68], [-1.923, 5.77, 2.04], [-1.923, 9.616, 2.04], [-5.77, 5.77, 2.04], [1.923, 5.77, 2.04], [-1.923, 1.923, 2.04], [-1.923, 7.693, 3.4], [-5.77, 3.846, 3.4], [-5.77, 7.693, 3.4], [1.923, 7.693, 3.4], [-1.923, 3.846, 3.4], [0.0, 3.846, 4.76], [0.0, 7.693, 4.76], [-3.846, 3.846, 4.76], [-3.846, 7.693, 4.76], [-3.846, 11.539, 4.76], [-0.025, 5.761, 6.106], [0.031, 9.632, 6.119], [-3.848, 5.76, 6.144], [-3.851, 9.619, 6.121], [-0.002, 1.92, 6.141], [1.89, 5.728, 7.445], [-1.892, 9.687, 7.455], [-5.772, 5.758, 7.51], [-1.921, 5.719, 7.516], [-1.925, 1.985, 7.542], [-1.899, 7.732, 8.715], [1.91, 7.664, 8.748], [1.734, 3.828, 8.857], [-5.653, 3.859, 8.94], [-1.833, 3.878, 9.028], [-3.88, 7.602, 9.948], [-3.796, 2.765, 10.047], [-0.007, 7.762, 10.082], [-3.866, 11.364, 10.086], [-3.936, 5.195, 10.418], [0.072, 3.649, 10.442], [-2.13, 3.861, 11.652], [-5.519, 6.9, 11.764], [-5.548, 3.654, 11.771], [-4.119, 9.49, 11.737], [0.22, 5.863, 11.822], [-2.297, 6.929, 11.872], [-0.347, 1.343, 11.96], [0.386, 9.151, 12.113], [-3.927, 5.282, 12.912], [0.001, 3.541, 12.916], [1.913, 7.299, 12.959], [-1.983, 9.183, 12.977], [-4.2, 3.049, 14.256], [1.651, 5.049, 14.163], [-1.742, 1.857, 14.275], [-3.676, 7.599, 14.161], [-1.65, 5.09, 14.156], [-3.57, 10.828, 14.182], [-0.4, 7.51, 14.201], [-6.202, 5.586, 14.174], [-2.014, 9.164, 15.378], [-0.064, 3.438, 15.338], [-3.933, 5.322, 15.328], [1.859, 7.264, 15.417], [-2.264, 6.891, 16.539], [-0.343, 1.147, 16.615], [0.196, 5.702, 16.594], [-5.622, 3.767, 16.57], [0.279, 8.912, 16.597], [-5.494, 6.999, 16.549], [-2.345, 3.674, 16.556], [-4.29, 9.447, 16.596], [-3.932, 5.329, 17.731], [1.844, 7.262, 17.838], [-2.009, 9.174, 17.736], [-0.08, 3.423, 17.763], [-4.165, 3.051, 18.914], [1.564, 5.011, 19.03], [-1.733, 1.83, 19.026], [-3.703, 7.617, 18.906], [-1.649, 5.083, 18.939], [-3.599, 10.846, 19.007], [-0.405, 7.524, 19.008], [-6.209, 5.602, 18.94], [-2.009, 9.179, 20.079], [-0.086, 3.416, 20.176], [-3.933, 5.338, 20.122], [1.836, 7.266, 20.31]]}, "structure_relaxed_in_r2scan": {"lattice_angstrom": [[3.846, 7.693, 0.0], [-7.693, 3.846, 0.0], [1.83, 1.496, 35.731]], "species": ["Al", "Al", "Al", "Al", "Al", "Al", "Al", "Al", "Cu", "Cu", "Cu", "Cu", "Al", "Al", "Al", "Al", "Al", "Al", "Al", "Al", "Si", "Si", "Si", "Si", "Si", "Si", "Si", "Si", "Si", "Si", "Si", "Si", "Si", "Si", "Si", "Si", "Si", "Si", "Si", "Si", "Si", "Si", "Si", "Si", "Si", "Si", "Si", "Si", "Si", "Si", "Si", "Si", "Si", "Si", "Si", "Si", "Si", "Si", "Si", "Si", "Si", "Si", "Si", "Si", "Si", "Si", "Si", "Si", "Si", "Si", "Si", "Si", "Si", "Si", "Si", "Si", "Si", "Si", "Si", "Si", "Si", "Si", "Si", "Si", "Si", "Si", "Si", "Si", "Si", "Si", "Si", "Si", "Si", "Si", "Si", "Si", "Cu", "Si", "Si", "Cu", "Cu", "Al", "Al", "Al", "Al", "Al", "Al", "Al", "Al", "Cu", "Cu", "Cu", "Cu", "Al", "Al", "Al", "Al", "Al", "Al", "Al", "Al", "Cu", "Cu", "Cu", "Cu", "Al", "Al", "Al", "Al", "Al", "Al", "Al", "Al", "Cu", "Cu", "Cu", "Cu", "Al", "Al", "Al", "Al", "Al", "Al", "Al", "Al", "Cu", "Cu", "Cu", "Cu"], "cartesian_positions_angstrom": [[-4.07, 5.381, -14.481], [-3.601, 10.0, -14.478], [-4.175, 2.188, -14.397], [0.351, 1.654, -14.39], [-1.637, 4.166, -14.323], [1.657, 7.367, -14.322], [1.551, 4.067, -14.362], [-1.535, 7.47, -14.363], [-3.837, 7.69, -13.343], [-5.753, 3.846, -13.198], [-1.911, 1.916, -13.161], [0.012, 5.772, -12.9], [-2.482, 5.925, -12.22], [2.5, 5.61, -12.224], [-5.431, 6.082, -12.161], [-2.252, 9.31, -12.158], [-3.565, 3.515, -12.052], [-0.242, 0.328, -12.05], [0.303, 8.037, -11.963], [-0.293, 3.501, -11.958], [0.009, 5.764, -10.461], [0.016, 1.851, -10.139], [-3.852, 1.986, -10.146], [-3.876, 6.491, -10.06], [-3.821, 8.905, -10.058], [1.873, 5.719, -8.92], [-1.867, 5.824, -8.932], [-5.77, 5.8, -8.784], [-1.921, 1.923, -8.813], [-1.918, 9.592, -8.791], [-1.932, 3.885, -7.525], [1.935, 7.657, -7.519], [-5.767, 3.848, -7.471], [1.871, 3.871, -7.443], [-1.868, 7.672, -7.451], [0.043, 7.683, -6.107], [-3.836, 3.851, -6.128], [-3.844, 7.693, -6.134], [-7.699, 3.843, -6.128], [-0.044, 3.857, -6.107], [0.0, 9.616, -4.76], [-3.846, 5.77, -4.76], [-3.846, 9.616, -4.76], [0.0, 1.923, -4.76], [0.0, 5.77, -4.76], [1.923, 5.77, -3.4], [-1.923, 1.923, -3.4], [-1.923, 5.77, -3.4], [-1.923, 9.616, -3.4], [-5.77, 5.77, -3.4], [1.923, 7.693, -2.04], [-1.923, 3.846, -2.04], [-1.923, 7.693, -2.04], [-5.77, 3.846, -2.04], [-5.77, 7.693, -2.04], [-3.846, 7.693, -0.68], [-7.693, 3.846, -0.68], [0.0, 3.846, -0.68], [0.0, 7.693, -0.68], [-3.846, 3.846, -0.68], [-3.846, 9.616, 0.68], [0.0, 1.923, 0.68], [0.0, 5.77, 0.68], [0.0, 9.616, 0.68], [-3.846, 5.77, 0.68], [-1.923, 5.77, 2.04], [-1.923, 9.616, 2.04], [-5.77, 5.77, 2.04], [1.923, 5.77, 2.04], [-1.923, 1.923, 2.04], [-1.923, 7.693, 3.4], [-5.77, 3.846, 3.4], [-5.77, 7.693, 3.4], [1.923, 7.693, 3.4], [-1.923, 3.846, 3.4], [0.0, 3.846, 4.76], [0.0, 7.693, 4.76], [-3.846, 3.846, 4.76], [-3.846, 7.693, 4.76], [-3.846, 11.539, 4.76], [-0.024, 5.763, 6.11], [0.037, 9.63, 6.116], [-3.854, 5.761, 6.14], [-3.853, 9.617, 6.118], [-0.004, 1.92, 6.138], [1.892, 5.717, 7.455], [-1.892, 9.699, 7.438], [-5.777, 5.757, 7.512], [-1.927, 5.714, 7.512], [-1.922, 1.984, 7.545], [-1.887, 7.74, 8.688], [1.914, 7.656, 8.754], [1.737, 3.817, 8.873], [-5.66, 3.857, 8.937], [-1.832, 3.881, 9.03], [-3.866, 7.62, 9.938], [-3.792, 2.802, 10.054], [-0.016, 7.757, 10.066], [-3.855, 11.334, 10.102], [-3.931, 5.224, 10.45], [0.054, 3.659, 10.454], [-2.157, 3.848, 11.657], [-5.529, 6.926, 11.754], [-5.534, 3.648, 11.786], [-4.125, 9.456, 11.77], [0.234, 5.863, 11.83], [-2.305, 6.908, 11.89], [-0.338, 1.322, 11.987], [0.376, 9.124, 12.089], [-3.936, 5.286, 12.931], [-0.024, 3.533, 12.938], [1.917, 7.306, 12.959], [-1.977, 9.174, 12.988], [-4.188, 3.049, 14.247], [1.66, 5.041, 14.142], [-1.771, 1.879, 14.265], [-3.677, 7.604, 14.156], [-1.658, 5.089, 14.16], [-3.557, 10.836, 14.179], [-0.416, 7.488, 14.188], [-6.207, 5.578, 14.174], [-2.006, 9.172, 15.379], [-0.06, 3.449, 15.347], [-3.933, 5.327, 15.332], [1.85, 7.258, 15.394], [-2.253, 6.905, 16.536], [-0.356, 1.142, 16.584], [0.196, 5.718, 16.587], [-5.632, 3.775, 16.554], [0.287, 8.916, 16.556], [-5.478, 7.03, 16.53], [-2.344, 3.669, 16.552], [-4.288, 9.45, 16.556], [-3.929, 5.337, 17.718], [1.853, 7.263, 17.806], [-2.001, 9.18, 17.712], [-0.072, 3.43, 17.744], [-4.16, 3.057, 18.93], [1.577, 5.02, 19.045], [-1.738, 1.83, 19.026], [-3.704, 7.624, 18.918], [-1.656, 5.082, 18.93], [-3.599, 10.858, 18.992], [-0.407, 7.503, 18.984], [-6.199, 5.6, 18.924], [-2.007, 9.184, 20.036], [-0.082, 3.414, 20.132], [-3.932, 5.339, 20.11], [1.839, 7.268, 20.279]]}}, {"contact_face": "(101)", "contact_strains_percent": [0.1, -3.8], "area_angstrom2": 88.8, "formula": "Al64Cu33Si108", "electron_barrier_eV": 0.6, "hole_barrier_eV": 0.52, "interface_energy_J_per_m2": 1.06, "k_mesh": [4, 2, 1], "largest_force_eV_per_angstrom": 0.054, "relaxation_settled": true, "thickest_mixed_layer_angstrom": 0.0, "contact_atoms": 97, "contact_atoms_over_3.6_angstrom_from_the_semiconductors": 70, "structure_from_the_learned_potential": {"lattice_angstrom": [[7.693, 0.0, 0.0], [0.0, 11.539, 0.0], [2.303, -5.606, 40.681]], "species": ["Al", "Al", "Al", "Al", "Cu", "Cu", "Cu", "Cu", "Al", "Al", "Al", "Al", "Al", "Al", "Al", "Al", "Cu", "Cu", "Cu", "Cu", "Al", "Al", "Al", "Al", "Si", "Si", "Si", "Si", "Si", "Si", "Si", "Si", "Si", "Si", "Si", "Si", "Si", "Si", "Si", "Si", "Si", "Si", "Si", "Si", "Si", "Si", "Si", "Si", "Si", "Si", "Si", "Si", "Si", "Si", "Si", "Si", "Si", "Si", "Si", "Si", "Si", "Si", "Si", "Si", "Si", "Si", "Si", "Si", "Si", "Si", "Si", "Si", "Si", "Si", "Si", "Si", "Si", "Si", "Si", "Si", "Si", "Si", "Si", "Si", "Si", "Si", "Si", "Si", "Si", "Si", "Si", "Si", "Si", "Si", "Si", "Si", "Si", "Si", "Si", "Si", "Si", "Si", "Si", "Si", "Si", "Si", "Si", "Si", "Si", "Si", "Si", "Si", "Si", "Si", "Si", "Si", "Si", "Si", "Si", "Si", "Si", "Si", "Si", "Si", "Si", "Si", "Si", "Si", "Si", "Si", "Si", "Si", "Cu", "Al", "Cu", "Al", "Al", "Al", "Cu", "Cu", "Cu", "Al", "Al", "Al", "Al", "Al", "Al", "Cu", "Al", "Al", "Cu", "Cu", "Cu", "Al", "Al", "Al", "Al", "Al", "Al", "Al", "Al", "Cu", "Cu", "Cu", "Cu", "Al", "Al", "Al", "Al", "Al", "Al", "Al", "Al", "Cu", "Cu", "Cu", "Cu", "Al", "Al", "Al", "Al", "Al", "Al", "Al", "Al", "Cu", "Cu", "Cu", "Cu", "Al", "Al", "Al", "Al", "Al", "Al", "Al", "Al", "Cu", "Cu", "Cu", "Cu", "Al", "Al", "Al", "Al"], "cartesian_positions_angstrom": [[3.796, 0.032, -14.526], [3.809, 5.769, -14.476], [7.65, 8.669, -14.5], [7.651, 2.911, -14.473], [1.48, 0.881, -14.201], [5.283, 9.559, -14.195], [1.427, 6.682, -14.086], [5.301, 3.788, -14.013], [2.999, 2.797, -13.922], [6.821, 11.49, -13.96], [6.807, 5.727, -13.892], [2.892, 8.639, -13.904], [1.432, 4.629, -12.702], [5.232, 7.561, -12.696], [5.272, 1.699, -12.628], [1.397, 10.453, -12.495], [6.79, 9.576, -12.31], [3.001, 6.565, -12.248], [2.988, 0.854, -12.188], [6.887, 3.752, -12.1], [0.433, 1.501, -12.115], [4.16, 10.238, -12.068], [0.273, 7.21, -11.813], [4.131, 4.339, -11.786], [3.786, 2.224, -10.393], [0.125, 9.274, -10.284], [7.648, 5.225, -10.186], [3.813, 6.437, -10.074], [7.597, 2.667, -10.022], [3.96, 8.9, -10.031], [1.929, 2.072, -8.908], [5.647, 1.974, -8.906], [1.988, 9.547, -8.89], [5.755, 5.776, -8.848], [5.904, 9.502, -8.849], [1.887, 5.763, -8.822], [1.933, 0.035, -7.614], [5.786, 11.528, -7.586], [5.682, 3.85, -7.476], [1.875, 7.688, -7.451], [1.961, 3.88, -7.422], [5.848, 7.656, -7.418], [3.852, 0.002, -6.187], [3.839, 3.853, -6.061], [3.852, 7.681, -6.134], [0.015, 0.005, -6.183], [-0.03, 3.852, -6.142], [0.02, 7.686, -6.052], [3.846, 1.923, -4.76], [3.846, 5.77, -4.76], [3.846, 9.616, -4.76], [0.0, 1.923, -4.76], [0.0, 5.77, -4.76], [0.0, 9.616, -4.76], [5.77, 9.616, -3.4], [5.77, 1.923, -3.4], [5.77, 5.77, -3.4], [1.923, 9.616, -3.4], [1.923, 1.923, -3.4], [1.923, 5.77, -3.4], [5.77, 11.539, -2.04], [5.77, 3.846, -2.04], [5.77, 7.693, -2.04], [1.923, 11.539, -2.04], [1.923, 3.846, -2.04], [1.923, 7.693, -2.04], [0.0, 7.693, -0.68], [0.0, 0.0, -0.68], [0.0, 3.846, -0.68], [3.846, 7.693, -0.68], [3.846, 0.0, -0.68], [3.846, 3.846, -0.68], [0.0, 9.616, 0.68], [0.0, 1.923, 0.68], [0.0, 5.77, 0.68], [3.846, 9.616, 0.68], [3.846, 1.923, 0.68], [3.846, 5.77, 0.68], [1.923, 5.77, 2.04], [1.923, 9.616, 2.04], [1.923, 1.923, 2.04], [5.77, 5.77, 2.04], [5.77, 9.616, 2.04], [5.77, 1.923, 2.04], [1.923, 7.693, 3.4], [1.923, 11.539, 3.4], [1.923, 3.846, 3.4], [5.77, 7.693, 3.4], [5.77, 11.539, 3.4], [5.77, 3.846, 3.4], [3.846, 3.846, 4.76], [3.846, 7.693, 4.76], [3.846, 0.0, 4.76], [0.0, 3.846, 4.76], [0.0, 7.693, 4.76], [0.0, 0.0, 4.76], [3.852, 5.769, 6.136], [3.84, 9.608, 6.122], [3.84, 1.931, 6.106], [7.683, 5.774, 6.136], [7.696, 9.606, 6.132], [7.696, 1.926, 6.112], [5.764, 1.947, 7.449], [1.926, 1.916, 7.472], [5.761, 9.569, 7.483], [1.92, 5.773, 7.493], [1.929, 9.615, 7.505], [5.766, 5.77, 7.528], [5.728, 11.541, 8.739], [1.924, 3.832, 8.833], [1.913, 0.014, 8.862], [1.944, 7.689, 8.875], [5.794, 3.83, 8.878], [5.755, 7.679, 8.933], [7.591, 0.045, 10.113], [3.889, 0.001, 10.18], [3.836, 3.809, 10.194], [0.038, 7.711, 10.25], [0.045, 3.814, 10.25], [3.815, 7.662, 10.333], [7.628, 9.715, 11.498], [3.859, 1.91, 11.572], [0.185, 5.762, 11.582], [7.599, 1.871, 11.614], [3.79, 9.668, 11.624], [3.896, 5.657, 11.641], [1.894, 1.25, 12.754], [1.823, 10.32, 12.78], [5.957, 5.686, 12.906], [5.739, 9.548, 12.932], [5.71, 2.115, 13.059], [2.002, 5.45, 13.127], [5.925, 7.583, 14.269], [1.253, 3.352, 14.454], [6.142, 3.916, 14.581], [5.082, 0.31, 14.633], [4.262, 5.666, 14.733], [1.09, 9.093, 14.789], [2.244, 6.948, 14.942], [2.386, 1.138, 14.992], [6.278, 9.797, 15.123], [7.674, 6.012, 15.161], [3.921, 8.839, 15.406], [3.936, 3.063, 15.409], [0.13, 0.222, 15.524], [6.221, 2.049, 16.592], [2.453, 10.677, 16.682], [0.021, 3.988, 16.633], [2.291, 4.961, 16.632], [6.274, 7.777, 16.736], [3.931, 1.085, 16.864], [3.899, 6.821, 16.902], [0.094, 9.75, 17.013], [5.444, 4.847, 17.142], [1.565, 2.038, 17.176], [1.585, 7.751, 17.255], [5.439, 10.646, 17.298], [3.909, 8.788, 18.526], [0.028, 5.894, 18.459], [3.906, 3.065, 18.471], [0.098, 0.198, 18.546], [5.426, 1.084, 18.829], [1.6, 9.718, 18.884], [5.408, 6.797, 18.843], [1.544, 3.945, 18.775], [3.114, 0.185, 19.161], [6.947, 8.825, 19.224], [3.072, 5.929, 19.159], [6.942, 3.068, 19.056], [5.416, 10.654, 20.452], [1.583, 7.741, 20.459], [5.424, 4.835, 20.42], [1.551, 1.989, 20.411], [6.93, 1.099, 20.754], [3.101, 9.742, 20.771], [6.935, 6.837, 20.744], [3.076, 3.954, 20.719], [4.592, 1.977, 21.046], [0.759, 10.64, 21.093], [4.617, 7.754, 21.081], [0.755, 4.86, 21.028], [6.923, 8.824, 22.368], [3.067, 5.934, 22.322], [6.926, 3.063, 22.346], [3.084, 0.18, 22.374], [0.746, 1.068, 22.675], [4.595, 9.734, 22.691], [0.737, 6.833, 22.672], [4.583, 3.94, 22.648], [6.116, 0.179, 23.01], [2.253, 8.84, 22.993], [6.096, 5.936, 22.967], [2.264, 3.046, 22.971], [0.731, 10.63, 24.308], [4.587, 7.754, 24.238], [0.726, 4.856, 24.23], [4.564, 1.979, 24.286], [2.256, 1.081, 24.602], [6.118, 9.748, 24.615], [2.256, 6.865, 24.571], [6.084, 3.97, 24.574], [7.62, 1.993, 24.897], [3.788, 10.656, 24.937], [7.652, 7.8, 24.929], [3.764, 4.878, 24.861]]}, "structure_relaxed_in_r2scan": {"lattice_angstrom": [[7.693, 0.0, 0.0], [0.0, 11.539, 0.0], [2.302, -5.59, 40.618]], "species": ["Al", "Al", "Al", "Al", "Cu", "Cu", "Cu", "Cu", "Al", "Al", "Al", "Al", "Al", "Al", "Al", "Al", "Cu", "Cu", "Cu", "Cu", "Al", "Al", "Al", "Al", "Si", "Si", "Si", "Si", "Si", "Si", "Si", "Si", "Si", "Si", "Si", "Si", "Si", "Si", "Si", "Si", "Si", "Si", "Si", "Si", "Si", "Si", "Si", "Si", "Si", "Si", "Si", "Si", "Si", "Si", "Si", "Si", "Si", "Si", "Si", "Si", "Si", "Si", "Si", "Si", "Si", "Si", "Si", "Si", "Si", "Si", "Si", "Si", "Si", "Si", "Si", "Si", "Si", "Si", "Si", "Si", "Si", "Si", "Si", "Si", "Si", "Si", "Si", "Si", "Si", "Si", "Si", "Si", "Si", "Si", "Si", "Si", "Si", "Si", "Si", "Si", "Si", "Si", "Si", "Si", "Si", "Si", "Si", "Si", "Si", "Si", "Si", "Si", "Si", "Si", "Si", "Si", "Si", "Si", "Si", "Si", "Si", "Si", "Si", "Si", "Si", "Si", "Si", "Si", "Si", "Si", "Si", "Si", "Cu", "Al", "Cu", "Al", "Al", "Al", "Cu", "Cu", "Cu", "Al", "Al", "Al", "Al", "Al", "Al", "Cu", "Al", "Al", "Cu", "Cu", "Cu", "Al", "Al", "Al", "Al", "Al", "Al", "Al", "Al", "Cu", "Cu", "Cu", "Cu", "Al", "Al", "Al", "Al", "Al", "Al", "Al", "Al", "Cu", "Cu", "Cu", "Cu", "Al", "Al", "Al", "Al", "Al", "Al", "Al", "Al", "Cu", "Cu", "Cu", "Cu", "Al", "Al", "Al", "Al", "Al", "Al", "Al", "Al", "Cu", "Cu", "Cu", "Cu", "Al", "Al", "Al", "Al"], "cartesian_positions_angstrom": [[3.803, 0.025, -14.516], [3.796, 5.771, -14.489], [7.651, 8.671, -14.537], [7.628, 2.884, -14.462], [1.487, 0.875, -14.204], [5.299, 9.562, -14.192], [1.425, 6.695, -14.084], [5.294, 3.804, -14.022], [2.977, 2.786, -13.926], [6.825, 11.508, -13.94], [6.826, 5.697, -13.909], [2.888, 8.628, -13.895], [1.436, 4.647, -12.754], [5.245, 7.553, -12.782], [5.276, 1.723, -12.693], [1.407, 10.474, -12.542], [6.82, 9.568, -12.33], [3.025, 6.567, -12.248], [3.021, 0.856, -12.203], [6.9, 3.773, -12.107], [0.5, 1.559, -12.122], [4.148, 10.206, -12.076], [0.276, 7.176, -11.828], [4.101, 4.309, -11.805], [3.764, 2.227, -10.386], [0.098, 9.26, -10.284], [7.662, 5.219, -10.158], [3.823, 6.447, -10.06], [7.602, 2.674, -10.011], [3.941, 8.903, -10.016], [1.93, 2.065, -8.886], [5.639, 1.97, -8.913], [1.969, 9.554, -8.891], [5.76, 5.773, -8.84], [5.888, 9.508, -8.84], [1.897, 5.757, -8.813], [1.924, 0.031, -7.606], [5.783, 11.533, -7.582], [5.681, 3.845, -7.477], [1.868, 7.688, -7.455], [1.961, 3.877, -7.412], [5.844, 7.655, -7.419], [3.848, 0.001, -6.186], [3.841, 3.852, -6.057], [3.847, 7.682, -6.137], [0.01, 0.005, -6.179], [-0.032, 3.855, -6.14], [0.016, 7.686, -6.052], [3.846, 1.923, -4.76], [3.846, 5.77, -4.76], [3.846, 9.616, -4.76], [0.0, 1.923, -4.76], [0.0, 5.77, -4.76], [0.0, 9.616, -4.76], [5.77, 9.616, -3.4], [5.77, 1.923, -3.4], [5.77, 5.77, -3.4], [1.923, 9.616, -3.4], [1.923, 1.923, -3.4], [1.923, 5.77, -3.4], [5.77, 11.539, -2.04], [5.77, 3.846, -2.04], [5.77, 7.693, -2.04], [1.923, 11.539, -2.04], [1.923, 3.846, -2.04], [1.923, 7.693, -2.04], [0.0, 7.693, -0.68], [0.0, 0.0, -0.68], [0.0, 3.846, -0.68], [3.846, 7.693, -0.68], [3.846, 0.0, -0.68], [3.846, 3.846, -0.68], [0.0, 9.616, 0.68], [0.0, 1.923, 0.68], [0.0, 5.77, 0.68], [3.846, 9.616, 0.68], [3.846, 1.923, 0.68], [3.846, 5.77, 0.68], [1.923, 5.77, 2.04], [1.923, 9.616, 2.04], [1.923, 1.923, 2.04], [5.77, 5.77, 2.04], [5.77, 9.616, 2.04], [5.77, 1.923, 2.04], [1.923, 7.693, 3.4], [1.923, 11.539, 3.4], [1.923, 3.846, 3.4], [5.77, 7.693, 3.4], [5.77, 11.539, 3.4], [5.77, 3.846, 3.4], [3.846, 3.846, 4.76], [3.846, 7.693, 4.76], [3.846, 0.0, 4.76], [0.0, 3.846, 4.76], [0.0, 7.693, 4.76], [0.0, 0.0, 4.76], [3.851, 5.768, 6.137], [3.842, 9.608, 6.124], [3.841, 1.933, 6.108], [7.683, 5.776, 6.138], [7.698, 9.606, 6.136], [7.697, 1.924, 6.113], [5.765, 1.95, 7.453], [1.926, 1.916, 7.478], [5.761, 9.571, 7.488], [1.92, 5.772, 7.497], [1.933, 9.62, 7.511], [5.766, 5.772, 7.531], [5.73, 11.543, 8.745], [1.916, 3.834, 8.838], [1.924, 0.016, 8.872], [1.953, 7.689, 8.876], [5.788, 3.831, 8.881], [5.753, 7.682, 8.936], [7.6, 0.046, 10.112], [3.896, 0.006, 10.198], [3.83, 3.809, 10.196], [0.04, 7.708, 10.243], [0.033, 3.819, 10.261], [3.82, 7.669, 10.344], [7.64, 9.709, 11.487], [3.862, 1.918, 11.587], [0.178, 5.774, 11.599], [7.597, 1.867, 11.618], [3.798, 9.674, 11.646], [3.889, 5.655, 11.642], [1.895, 1.249, 12.762], [1.816, 10.322, 12.79], [5.941, 5.653, 12.92], [5.771, 9.554, 12.937], [5.713, 2.085, 13.073], [1.997, 5.46, 13.136], [5.956, 7.576, 14.251], [1.278, 3.384, 14.477], [6.128, 3.91, 14.608], [5.088, 0.321, 14.696], [4.288, 5.692, 14.771], [1.09, 9.074, 14.803], [2.238, 6.928, 14.974], [2.369, 1.143, 15.01], [6.258, 9.784, 15.14], [7.678, 6.007, 15.25], [3.918, 8.833, 15.475], [3.937, 3.067, 15.458], [0.118, 0.198, 15.558], [6.243, 2.048, 16.611], [2.448, 10.688, 16.675], [0.033, 3.978, 16.674], [2.313, 4.964, 16.666], [6.271, 7.778, 16.729], [3.933, 1.087, 16.88], [3.891, 6.83, 16.927], [0.093, 9.742, 17.012], [5.443, 4.854, 17.16], [1.568, 2.026, 17.209], [1.574, 7.754, 17.259], [5.438, 10.642, 17.313], [3.9, 8.786, 18.526], [0.027, 5.9, 18.46], [3.919, 3.069, 18.46], [0.09, 0.184, 18.546], [5.424, 1.078, 18.836], [1.596, 9.721, 18.882], [5.397, 6.806, 18.848], [1.541, 3.957, 18.79], [3.101, 0.187, 19.157], [6.942, 8.819, 19.207], [3.07, 5.944, 19.188], [6.936, 3.066, 19.077], [5.42, 10.66, 20.422], [1.57, 7.767, 20.439], [5.417, 4.84, 20.38], [1.549, 1.992, 20.384], [6.936, 1.091, 20.739], [3.111, 9.751, 20.76], [6.938, 6.84, 20.717], [3.081, 3.95, 20.707], [4.597, 1.985, 21.032], [0.757, 10.64, 21.084], [4.599, 7.748, 21.072], [0.733, 4.855, 21.027], [6.937, 8.822, 22.341], [3.072, 5.937, 22.287], [6.93, 3.067, 22.311], [3.092, 0.179, 22.347], [0.747, 1.075, 22.649], [4.605, 9.747, 22.667], [0.731, 6.835, 22.64], [4.587, 3.948, 22.619], [6.12, 0.194, 23.005], [2.266, 8.827, 22.968], [6.1, 5.933, 22.938], [2.267, 3.048, 22.963], [0.755, 10.621, 24.254], [4.608, 7.747, 24.182], [0.741, 4.878, 24.2], [4.576, 2.001, 24.252], [2.265, 1.082, 24.544], [6.125, 9.754, 24.567], [2.271, 6.875, 24.51], [6.096, 3.99, 24.529], [7.612, 2.007, 24.844], [3.765, 10.644, 24.915], [7.65, 7.8, 24.896], [3.773, 4.898, 24.826]]}}], "run_times": ["structure search with the learned potential PET-MAD, 3 runs (149 to 242 atoms): 739 to 989 s each on 16 vCPUs (AMD EPYC).", "r²SCAN relaxation in our DFT code, 3 runs (149 to 242 atoms): 71 to 356 s each on 16 vCPUs (AMD EPYC).", "r²SCAN single point in our DFT code (242 atoms): 1,019 s on 16 vCPUs (AMD EPYC).", "r²SCAN single point in our DFT code, 2 runs (149 to 205 atoms): 97 to 120 s each on 16 vCPUs (AMD EPYC)."]}